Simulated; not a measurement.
{"formula": "W3Te4Se2", "space_group": "P-6m2", "property": "effective masses", "method": {"name": "r²SCAN+rVV10 without spin–orbit coupling or phonons, as the bare bands' conductivity masses, averaged over each edge's carriers at 300 K", "program": "The DFT code and BoltzTraP2 26.3.1"}, "notes": ["A carrier's mass is the harmonic mean over directions.", "The distance to the next band is the least at one k-point, among the states within 0.1 eV of the edge.", "Spin–orbit coupling on its heavy atoms can change the masses markedly.", "Values are capped at 50 mₑ. A heavier mass is only rough, and the interpolation's noise can make it far too light.", "The remaining notes are on the crystal's structure and ground state.", "The ground state's two gaps alone don't show whether spin–orbit coupling has inverted the bands.", "With spin–orbit coupling a gap in r²SCAN+rVV10 is usually too narrow, unless the bands are inverted, so it needn't be nearer the real one than the gap without."], "caution": "Some of these results are doubtful; see the notes after them.", "structure": {"cell": {"a": 3.451, "c": 21.527}, "sites": [["W", "1a", 0, 0, 0], ["W", "2h", "1/3", "2/3", 0.3166], ["Te", "2g", 0, 0, 0.2314], ["Te", "2g", 0, 0, 0.4018], ["Se", "2h", "1/3", "2/3", 0.075]], "relaxed_in": "r²SCAN+rVV10", "starting_structure": "a calculated one from the Alexandria database"}, "values": {"electron_mass_mₑ": 0.46, "electron_masses_by_direction_mₑ": {"in the ab plane": 0.31, "along c": "over 50"}, "electron_density_of_states_mass_mₑ": 1.1, "effective_density_of_conduction_states_at_300_K_per_cm3": 3e+19, "conduction_bottom_at": "H", "distance_to_the_next_conduction_band_eV": 0.96, "hole_mass_mₑ": 0.77, "hole_masses_by_direction_mₑ": {"in the ab plane": 0.52, "along c": 14}, "hole_density_of_states_mass_mₑ": 1.4, "effective_density_of_valence_states_at_300_K_per_cm3": 4.1e+19, "valence_top_at": "H", "distance_to_the_next_valence_band_eV": 0.04}, "ground_state": {"method": "r²SCAN+rVV10", "program": "dft", "energy_above_hull_meV_per_atom": 62, "magnetic_order": "none"}, "notes_on_the_results": {"notes": ["Electrons, whose edge lies at H: 0.31 mₑ in the ab plane and over 74000 along c, with a harmonic mean of 0.46. Their density-of-states mass, with all bands and valleys, is 1.12 mₑ. At the edge's own wavevector, the next band lies 1.01 eV higher. Among the states within 0.1 eV of the edge, that vertical distance falls to about 0.96 eV.", "The remaining notes are on the crystal's structure and ground state.", "In r²SCAN+rVV10, a gap as narrow as this crystal's is often half the real one, or less."], "on_the_method": {"known_error": "Spin–orbit coupling takes much of this crystal's gap, so these masses can be far off, which our tests don't cover."}}, "run_times": {"this_property": ["r²SCAN+rVV10 single point with band energies, 4 runs (9 atoms, 162 k-points): from 13 s (bands at 1 k-point) to 20 s (bands at 46 k-points) on 4 vCPUs (AMD EPYC), summing to 70 s.", "r²SCAN+rVV10 single point with band energies, 3 runs (9 atoms, 162 k-points): from 12 s (bands at 67 k-points) to 29 s (bands at 320 k-points) on 16 vCPUs (AMD EPYC), summing to 66 s.", "BoltzTraP2, band interpolation and Boltzmann transport (9 atoms, 3 bands, 136 irreducible k-points): 10 s on 4 vCPUs (AMD EPYC).", "Together these used 23 vCPU-minutes."]}}